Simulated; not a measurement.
{"formula": "LuPtBi", "space_group": "F-43m", "property": "sound speeds, the Debye temperature, and rough estimates of the thermal conductivity", "method": {"name": "Christoffel's equation for sound, starting from the crystal as relaxed in revPBE+D3", "program": "dft", "run_in": "revPBE+D3", "by_quantity": ["Debye temperature, longitudinal speed of sound, transverse speed of sound: revPBE+D3, from the elastic constants"], "in_general": "The elastic constants, from strained cells in the ground state's own method, give the speeds and the Debye temperature. Cahill's model gives the conductivity of a glass, and Slack's formula a rough one for the crystal, with no scattering calculated and the anharmonicity guessed from Poisson's ratio. In our test on 51 measured crystals, with r²SCAN's elastic constants, Slack's was typically off by a factor of 2.6, either way. The ground state's own program gives the stresses. Our own scripts fit the elastic constants to them, and apply the published formulas."}, "values": {"longitudinal_sound_speed_of_a_polycrystal_in_km/s": 3.5, "shear_sound_speed_of_a_polycrystal_in_km/s": 1.85, "Debye_mean_of_the_sound_speeds_in_km/s": 2.06, "highest_sound_speed_in_any_direction_in_km/s": 3.53, "lowest_sound_speed_in_any_direction_in_km/s": 1.8, "acoustic_impedance_of_a_polycrystal_in_MRayl": 47.6, "Debye_temperature_from_the_elastic_constants_in_K": 214, "least_lattice_thermal_conductivity_at_300_K_by_Cahill's_model_in_W/(m_K)": 0.47, "lattice_thermal_conductivity_at_300_K_by_Slack's_formula_in_W/(m_K)": null}, "structure": {"cell": {"a": 6.566}, "sites": [["Lu", "4a", 0, 0, 0], ["Pt", "4c", 0.25, 0.25, 0.25], ["Bi", "4b", 0.5, 0.5, 0.5]], "relaxed_in": "revPBE+D3", "starting_structure": "a calculated one from the Materials Project"}, "notes_on_the_results": {"notes": ["Sound, from the elastic constants by the DFT code's revPBE+D3: in a polycrystal 3.50 km/s lengthwise and 1.85 in shear, from a bulk modulus of 105 GPa, a shear modulus of 46.3 GPa and a density of 13.59 g/cm³. Its acoustic impedance is 47.6 MRayl.", "The three waves' speeds in km/s are 3.47, 1.88 and 1.88 along a. Over all directions they range from 1.80 to 3.53.", "Debye temperature: 214 K, from a mean speed of 2.06 km/s, which is over the single crystal's directions and weights the slowest waves most.", "Cahill's model gives 0.47 W/(m K) at 300 K for the conductivity that its lattice would have as a glass, which is roughly the least that it could have.", "In revPBE+D3 it is a metal, whose electrons carry and scatter heat, so Slack's estimate is left out."]}, "run_times": {"this_calculation": ["revPBE+D3 relaxation in a fixed cell for the elastic constants, 2 runs (3 atoms, 16×16×16 k-mesh): 40 s (5 steps) and 40 s (4 steps) on 16 vCPUs (AMD EPYC)."]}}